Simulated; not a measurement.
{"property": "adsorption energy", "adsorbate": "TiCl4", "adsorbate_name": "titanium tetrachloride", "adsorbate_formula": "Cl4Ti", "surface": "bare WC(0001), ending in W", "series": ["Adsorption of the compounds MCl4 on bare WC(0001), ending in W, changing the central atom M", "Adsorption of TiCl4 on the bare close-packed faces of TiN, TaN and WC, changing the compound"], "definition": "The energy of the slab with one adsorbate, less those of the relaxed clean slab and the free adsorbate, so that a negative one means binding. It has no zero-point, thermal or spin–orbit term.", "method": "Plane-wave PAW DFT, with a dipole correction and Gaussian smearing of 0.2 eV, extrapolated to none. r²SCAN+rVV10 relaxed the slabs at a cutoff of 570 eV with a shifted 2×2 mesh, and their energies are single points with a Γ-centred 3×3 mesh. rev-vdW-DF2 and vdW-DF2 each relaxed the lowest structure and its references again, with no search of its own (so a looser form may be lower in it) and with the slab scaled to its own lattice, at 510 eV (570 for vdW-DF2). The free adsorbate is in a box, at Γ with 0.01 eV of smearing. The DFT code's cutoffs are the middle of a smooth edge, and its single points have its search for lower electronic states. The slab's runs have no spin, and that with the adsorbate was tested for a magnetic state.", "slab": "The slab was cut from the bulk crystal, with 7 atomic layers, and W outermost on both sides. The lowest 3 are held at the bulk's places. Its cell has 48 W and 36 C, and one adsorbate on one side, which is 1.14 per nm².", "search": "The learned potential PET-MAD with D3 and another learned potential proposed poses from 208 starts and 48 further moves. DFT took a few steps in 12 trials, and went on to relax 3. The search was for the whole molecule, and didn't look for its reactions, whose products may lie much lower. Starts were put in contact, so a barrier may lie between the gas and a structure here.", "known_errors": "Against 5 measured energies of small molecules on RuO₂, IrO₂ and TiN, r²SCAN+rVV10 failed our check. It missed them by 0.47 eV on average (41% of their mean), mostly binding too strongly. The other methods' errors in the energies were 31% in rev-vdW-DF2, 17% in vdW-DF2 and 36% in RPBE. None of those adsorbates had Cl or Ti. Against the RPA on its own structures, on Cu, Ru, Mo and TiN, r²SCAN+rVV10 bound molecules more strongly by 0.42 eV on average (44%, in 38 cases), and atoms and radicals by 0.45 eV (12%, in 17). rev-vdW-DF2 did so by 21% and 13%. In 70 random cases, two searches that were at least as thorough as this one differed by over 0.05 eV in five (by up to 1.2 eV, or about 50%), and in a sixth only one of them found a minimum with the molecule whole. So a lower structure is missed in a few per cent or more. In 25 cases, 1.3 to 2 times the area moved the energy by 0.02 eV on average (1%), and 0.19 at most. On ten metallic faces two more held layers moved CO's and O's energies by 0.06 eV on average (2%), and by 0.13 at most.", "adsorption_energy_eV": {"r²SCAN+rVV10": -2.54, "rev-vdW-DF2": -2.49, "vdW-DF2": null}, "why_null": {"vdW-DF2": "It didn't keep this form in that functional. It is split into Cl3Ti (bonded to the surface's W) and Cl (bonded to the surface's W). Within the adsorbate 1 Ti–Cl bond opened."}, "agreement": "The 2 functionals agree on the sign. They span 0.05 eV, or 2% of r²SCAN+rVV10's value.", "lower_product_from_another_start": {"about": "So in r²SCAN+rVV10 the whole adsorbate is at best metastable. The barrier to this wasn't calculated and may be high, and other products may lie lower.", "binding": "It is split into Cl2Ti (bonded to the surface's W) and 2 × Cl (bonded to the surface's W). Within the adsorbate 2 Ti–Cl bonds opened.", "energy_from_the_same_zero_eV": {"r²SCAN+rVV10": -4.06, "rev-vdW-DF2": -3.75, "vdW-DF2": -2.18}}, "log10_of_the_desorption_rate_per_s": {"about": "Only an estimate, which takes the binding energy for the barrier. Its prefactor of 1e16 per second is assumed, and could be off by two or three powers of ten. Each 0.1 eV of error in the energy is about another, and r²SCAN+rVV10 mostly binds too strongly, so the true rate is probably higher, and may lie outside the range. A reaction may come first.", "150 °C": {"r²SCAN+rVV10": -14, "range_over_the_functionals": [-14, -14]}, "300 °C": {"r²SCAN+rVV10": -6, "range_over_the_functionals": [-6, -6]}}, "in_r²SCAN+rVV10": {"geometry": {"about": "A bond here is a distance within 0.4 Å of the sum of two covalent radii, or 0.3 Å with H.", "binding": "Its Ti is bonded to 1 W of the surface; 2 of its Cl are each bonded to 1 W of the surface; 2 of its Cl are each bonded to 2 W of the surface.", "bonds_to_the_surface": {"adsorbate Ti (which had bonds to 4 Cl) to surface W (which had 3 C among its neighbours)": {"ang": [2.4], "bond_index_ICOBI": [1.08]}, "adsorbate Cl (which had bonds to 1 Ti) to surface W (which had 3 C among its neighbours)": {"ang": [2.62, 2.62, 2.65, 2.65, 2.7, 2.71], "bond_index_ICOBI": [0.37, 0.37, 0.3, 0.3, 0.28, 0.28]}}, "height_of_its_lowest_Ti_over_the_outermost_W_ang": 2.21, "its_most_changed_bonds_free_and_adsorbed_ang": {"Ti–Cl": [[2.172, 2.512], [2.172, 2.483], [2.172, 2.421], [2.172, 2.42]]}, "largest_move_in_the_slab_but_for_H_ang": {"W": 0.18}, "shortest_distance_to_its_periodic_images_ang": 5.08}, "parts_of_the_energy_eV": {"straining_the_slab": 0.7, "straining_the_adsorbate": 3.63, "between_its_periodic_images_without_the_slab": 0.0, "joining_the_two_in_those_shapes": -6.87}, "rVV10's_term_within_the_whole_eV": -0.8, "bader_charges_e": {"net_on_the_adsorbate's_atoms": -1.21, "at_its_closest_bonds_before_and_after": {"adsorbate Ti (which had bonds to 4 Cl)": [2.03, 1.48], "adsorbate Cl (which had bonds to 1 Ti)": [-0.51, -0.67], "surface W (which had 3 C among its neighbours)": [0.72, 0.52]}}, "dipole_of_the_free_adsorbate_debye": 0.0, "work_function_clean_and_covered_eV": [5.17, 4.87], "d_band_centre_of_the_clean_site_from_the_fermi_level_eV": {"W": 0.42}, "vibrations": {"about": "Harmonic and unscaled. The slab is fixed but for atoms bonded to the adsorbate (unless 6.5 or more times as heavy as their partner), so some modes are partly the slab's. The zero-point change is with all of it fixed. The adsorbed list has only modes with over 12% of their kinetic energy on the adsorbate. Modes against the surface are rough, and those under 100 cm⁻¹ aren't listed.", "free_per_cm": [505, 502, 502, 384, 133, 133, 133, 113, 113], "adsorbed_per_cm": [340, 295, 256, 251, 222, 199, 198, 184, 176, 170, 161, 158, 154, 152, 149, 147, 143, 140, 137, 133, 131, 131, 129, 127, 127, 108], "change_of_zero_point_energy_on_adsorption_eV": 0.0}, "other_relaxed_structures": [{"binding": "Its Ti is bonded to 3 W of the surface; 3 of its Cl are each bonded to 1 W of the surface.", "closest_bonds": ["adsorbate Ti (which had bonds to 4 Cl) to surface W (which had 3 C among its neighbours), 3.06 Å", "adsorbate Ti (which had bonds to 4 Cl) to surface W (which had 3 C among its neighbours), 3.06 Å"], "energy_from_the_same_zero_eV": -2.32}], "structure": {"about": "In Å, from the slab's nearest atom, with z along the outward normal.", "cell_ang": [[10.071, 0.0, 0.0], [-5.035, 8.721, 0.0], [0.0, 0.0, 29.0]], "adsorbate": ["Ti 0.06 0.01 2.40", "Cl -2.42 0.00 2.51", "Cl 0.05 2.39 2.83", "Cl 2.57 0.00 2.41", "Cl 0.06 -2.37 2.83"], "nearest_atoms_of_the_slab": ["W 0.00 0.00 0.00", "W 0.07 -2.90 0.27", "W 0.07 2.90 0.27", "W 2.59 1.46 0.21", "W 2.59 -1.46 0.21", "W -2.49 -1.43 0.21", "W -2.49 1.43 0.21", "W 5.08 0.00 0.15", "C 1.76 0.00 -1.20", "C -3.31 0.00 -1.18"]}}, "as_the_other_functionals_relaxed_it": {"rev-vdW-DF2": {"lattice_longer_by_percent": 0.3, "bond_from_its_Ti_to_W_ang": 2.41}}, "orbital_levels_from_the_vacuum_eV": {"about": "An empty level within 1.2 eV of the vacuum is left out.", "r²SCAN+rVV10": {"free_adsorbate": {"highest_filled": -8.6, "lowest_empty": -4.53}}}, "runs_below": "They are those on the slab with its adsorbate, and any that ran out of memory. The references' had like inputs, and are left out with their warnings. The first steps were stopped after six on purpose, which the DFT code can call a failure.", "run_times": ["relaxations with a learned potential, and not DFT (89 atoms): 23 s on one shared H100.", "search for poses with the learned potential PET-MAD-S 1.6.0 and D3 (89 atoms): 646 s on 16 vCPUs (Intel Xeon).", "r²SCAN+rVV10 first steps from several poses in the DFT code, 4 runs (89 atoms): 162 to 503 s each on 8 vCPUs (AMD EPYC).", "r²SCAN+rVV10 relaxation (89 atoms): 73 s on 8 vCPUs (AMD EPYC).", "r²SCAN+rVV10 forces at displaced structures, for vibrations, in the DFT code (89 atoms): 5,785 s on 8 vCPUs (Intel Xeon).", "r²SCAN+rVV10 single point (89 atoms): 1,680 s on 16 vCPUs (Intel Xeon).", "r²SCAN+rVV10 single point, 2 runs (89 atoms): 318 to 568 s each on 8 vCPUs (AMD EPYC, Intel Xeon).", "rev-vdW-DF2 relaxation, 2 runs (89 atoms): 124 to 162 s each on 8 vCPUs (Intel Xeon).", "rev-vdW-DF2 single point, 2 runs (89 atoms): 69 to 98 s each on 8 vCPUs (AMD EPYC).", "vdW-DF2 relaxation, 2 runs (89 atoms): 131 to 341 s each on 8 vCPUs (AMD EPYC).", "vdW-DF2 single point, 2 runs (89 atoms): 116 to 132 s each on 8 vCPUs (AMD EPYC, Intel Xeon)."]}